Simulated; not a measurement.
{"formula": "CrIr3", "space_group": "Pm-3m", "property": "magnetic moments under pressure", "method": {"name": "r²SCAN, from cells of slightly less and more volume with the shape and atoms relaxed, at 0 K", "program": "dft", "known_error": "In our tests of r²SCAN on three strongly magnetic metals, the net moment's fall with pressure was within 12% of the measured one in two of them, but three times too small in YFe₂, and in 29 crystals whose d ln m/d ln V was 1 or more, another meta-GGA found no magnetic order in half, and typically differed by a factor of two in the rest."}, "notes": ["The values leave out spin–orbit coupling.", "The remaining notes are on the crystal's structure and ground state.", "r²SCAN can give a metal moments that are too large, or that the real one lacks, and can choose the wrong order."], "structure": {"cell": {"a": 3.806}, "sites": [["Cr", "1a", 0, 0, 0], ["Ir", "3c", 0, 0.5, 0.5]], "relaxed_in": "r²SCAN", "starting_structure": "a calculated one from the Materials Project"}, "values": {"log_moment_slope_with_log_volume": 2.19, "hydrostatic_bulk_modulus_GPa": 314}, "ground_state": {"method": "r²SCAN", "program": "dft", "energy_above_hull_meV_per_atom": 0, "magnetic_order": "ferromagnetic"}, "notes_on_the_results": {"notes": ["With 2% less and more volume (steps of 0.02 in ln V), and the shape and atoms relaxed, in the same magnetic order, the pressure changes by +6.61 and −5.96 GPa, which is a bulk modulus of 314 GPa.", "The integral of the spin density's size, which is 0.89 μB per atom, changes by −4.36% when squeezed and by +4.41% when stretched, so d ln m/d ln V is 2.19. The net moment changes by −0.012 and +0.012 μB per formula unit."]}, "run_times": {"this_property": ["r²SCAN relaxation in a fixed cell, 3 runs (4 atoms, 4,000 k-points, spin-polarised, 1 step): 16 to 23 s each on 16 vCPUs (Intel Xeon), summing to 60 s."]}}